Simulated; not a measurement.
{"formula": "MgHfAu6", "space_group": "C2/m", "property": "Bader charges", "method": {"name": "r²SCAN, with Bader's analysis of the density", "program": "our DFT code", "known_error": "In our tests on over 100 crystals, our DFT code's and VASP's mean charges of an element differed by 0.01 e in the median, and by about 0.3 e at most, in perchlorates, where our DFT code's match a calculation with all the electrons."}, "notes": ["A Bader charge is not an oxidation state: in a salt it's usually smaller, and in an alloy it also counts how the atoms share the space.", "Our own script averages the atoms' charges, and gives any maximum of the density on a bond between two like atoms of a non-metal or metalloid to those atoms.", "Electrons between the atoms, as in an electride, count as an atom's unless the density has a maximum there.", "The values leave out spin–orbit coupling."], "values": {"mean_charges_e": {"Mg": 1.65, "Hf": 1.94, "Au": -0.6}, "mean_basin_volumes_Å3": {"Mg": 5.7, "Hf": 12.7, "Au": 20.5}}, "structure": {"cell": {"a": 9.188, "b": 4.159, "c": 8.293, "beta": 116.9}, "sites": [["Mg", "2a", 0, 0, 0], ["Hf", "2c", 0, 0, 0.5], ["Au", "4i", 0.2493, 0, 0.8742], ["Au", "4i", 0.2505, 0, 0.3762], ["Au", "4i", 0.4983, 0, 0.2492]], "relaxed_in": "r²SCAN", "starting_structure": "a calculated one from the Alexandria database"}, "ground_state": {"method": "r²SCAN", "program": "our DFT code", "energy_above_hull_meV_per_atom": 26, "magnetic_order": "none"}, "run_times": {"this_property": ["Our DFT code, r²SCAN single point with Bader charges (8 atoms, 576 k-points): 15 s on 16 vCPUs (AMD EPYC)."]}}